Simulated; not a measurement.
{"fragment": "CoH(PF2)(PF3)2", "formula": "CoP3HF8", "face": "CoAl(110)", "about": "Part of a network of reactions for the thermal atomic layer deposition of CoAl on itself. The slab was cut from the crystal at rev-vdW-DF2's lattice (a = 2.839 Å), and is 6.2 Å thick, with its lowest 50% of atoms held and Al and Co outermost. It's the face that NiAl and RhAl have lowest in rev-vdW-DF2, and its surface energy is 5% above that of CoAl's own lowest, (210), at the middle of the film's range of chemical potentials. In rev-vdW-DF2's tests of this slab with Cl, CO and an adatom, a finer k-mesh than the energies' moved an energy of adsorption by up to 0.02 eV (0.8%), a wider cell (where the site was the same) by 0.006 eV (0.3%), and more held layers by 0.04 eV (1.9%), where the percentages are of those energies' mean size. The clean slab has no moment in rev-vdW-DF2, but r²SCAN+rVV10 has a magnetic state that is 41 meV an atom lower, which isn't used.", "method": "Plane-wave PAW DFT. rev-vdW-DF2 made the structures and vibrations, from starts that learned potentials proposed, and r²SCAN+rVV10, optB88-vdW and RPBE are single points on those structures. optB88-vdW is close kin to rev-vdW-DF2, so their agreement shows little, and RPBE has no dispersion, so it binds large fragments too weakly. A star marks what is adsorbed. Each fragment is alone in its cell on a clean face, where a film that grows is crowded and rough. Energies are electronic, with no zero-point energy unless they say so. The slab is Al56Co56, with its lowest 56 atoms held, in a cell of 1.60 nm² by 25 Å, with a dipole correction. Its k-mesh is 2×2 shifted for structures and 2×2 shifted for energies, which are extrapolated from a Gaussian smearing of 0.2 eV. Each energy had a search for lower electronic states. rev-vdW-DF2's also tested for a magnet, and the other methods have spin only where it found one. Free molecules and solids were relaxed in rev-vdW-DF2 too, in cells and meshes of their own, and each method has one cutoff for them and the slab. Atoms count as bonded within 1.22 times the sum of their covalent radii plus 0.1 Å, and hollows of different stacking aren't told apart. Wavenumbers are with the slab held still, so by the reduced mass the stretch of a bond to one of its atoms is too low, by up to about half where that atom is much the lighter.", "search": "The learned potential PET-MAD relaxed 112 starts, which were made by docking it at random sites. It then tried 96 changes to the lowest. Another learned potential relaxed 144 more starts. DFT relaxed 5 of the proposed structures.", "known_errors": ["Against 9 binding energies of H, O and small molecules on Ru, Rh and Ir, derived from measurements, the mean absolute error was 0.33 eV (29% of the mean size) in rev-vdW-DF2, 0.49 (43%) in r²SCAN+rVV10, 0.33 (29%) in optB88-vdW and 0.29 (25%) in RPBE. In rev-vdW-DF2, all of them were too strong. RPBE's error is mostly that of NH₃ and two alkanes, which it binds too weakly or not at all. In rev-vdW-DF2, 7 differences between them of over 0.2 eV (0.61 on average) were 25% off, and 100% had the right sign. So rev-vdW-DF2 missed our pass mark (0.2 eV and 25%, with differences under 50% off and 85% right in sign). Trends between faces are barely tested. No measured case had a halogen, a precursor or a large ligand, or was on Mo or a compound.", "In all 26 whole reactions that were checked against tabulated enthalpies (of metal halides, carbonyls and RuO₄), all four methods put the way from the gaseous precursor to the film too far uphill, by a mean 1.6 to 1.9 eV a molecule (47% to 57% of the mean size). Their spread doesn't show this error, and how it's shared among the steps is unknown.", "A random 75 early fragments were searched again, about three times as hard and from another seed. In rev-vdW-DF2 that found a state over 0.1 eV lower (3% of a mean formation energy) in 6 of them, by at most 0.8 eV. The larger ones among them had had about 50 to 65 starts on PET-MAD, where later ones have 112."], "first_starts_that_became_something_else_on_PET-MAD": {"CoH(PF2)2(PF3)* + F*": 31, "CoH(PF2)(PF)(PF3)* + 2 F*": 8, "CoH(PF2)3* + 2 F*": 8, "Co(PF2)(PF3)2* + H*": 6, "others": 39}, "formation_energy_eV": {"reaction": "Co(solid) + 8 HF(g) + 3 PH3(g) → CoH(PF2)(PF3)2* + 8 H2(g)", "rev-vdW-DF2": -8.09, "r²SCAN+rVV10": -8.83, "optB88-vdW": -8.4, "RPBE": -5.21, "range": "3.62 eV, 47% of their mean size (0.74 eV without RPBE)", "signs": "agree"}, "in_rev-vdW-DF2": {"bonded": "Co to 2 Al and 1 Co; P to 2 Al and 2 Co; H to 1 Al and 1 Co", "bonds_to_the_slab_Å": {"Co1–Al(s)": [2.38, 2.46], "Co1–Co(s)": [2.69], "P11–Co(s)": [2.15, 2.53], "P11–Al(s)": [2.63, 2.98], "H13–Co(s)": [1.7], "H13–Al(s)": [2.0]}, "own_bonds_Å": {"Co1–P3": 2.08, "F2–P3": 1.59, "P3–F4": 1.58, "P3–F5": 1.57, "Co1–P7": 2.08, "F6–P7": 1.58, "P7–F8": 1.59, "P7–F9": 1.59, "Co1–P11": 2.2, "F10–P11": 1.64, "P11–F12": 1.65, "Co1–H13": 1.69}, "bader_charge_e": -1.37, "bader_charges_e": {"Co1": -0.47, "F2": -0.81, "P3": 2.38, "F4": -0.8, "F5": -0.78, "F6": -0.79, "P7": 2.32, "F8": -0.81, "F9": -0.81, "F10": -0.8, "P11": 1.16, "F12": -0.81}, "work_function_eV": {"clean": 5.01, "with_it": 5.44}, "d_band_centre_of_the_bonded_atoms_when_clean_eV": -0.72, "largest_move_of_a_slab_atom_Å": 0.21, "wavenumbers_cm-1": "28 35 38 43 50 68 79 95 105 131 151 172 182 187 195 209 214 285 319 329 346 356 359 370 387 407 490 497 658 667 684 783 797 799 811 823 858 1070 1109", "poses_and_their_eV_above_it_on_the_structures_mesh": [["Co to 2 Al and 1 Co; P to 2 Al and 2 Co; H to 1 Al and 1 Co", 0.0], ["Co to 2 Al and 1 Co; P to 1 Co; H to 1 Co", 0.01], ["Co to 2 Al and 2 Co; P to 1 Co; H to 1 Co", 0.09]], "structure_Å": "Co1 0.00 0.00 1.79; F2 -0.99 -2.90 2.78; P3 -0.09 -1.63 3.08; F4 1.25 -2.40 3.39; F5 -0.55 -1.41 4.57; F6 0.33 1.37 4.60; P7 0.77 1.44 3.09; F8 0.46 2.99 2.89; F9 2.33 1.58 3.33; F10 -2.85 -0.51 2.91; P11 -2.16 0.41 1.74; F12 -2.54 1.79 2.55; H13 1.48 -0.62 1.26; Al(s) 1.37 0.89 -0.05; Al(s) -0.95 -0.93 -0.17; Co(s) -0.97 1.61 -0.13; Al(s) -3.31 2.52 -0.02; Co(s) -3.21 0.07 -0.10; Co(s) 1.41 -1.59 -0.13"}, "doubts": ["Some of these results are doubtful; see the notes after them."], "notes_on_the_results": {"doubts": ["It had the program's warning on its electronic state: unconfirmed nonmagnetic state.", "In DFT 1 of its 5 starts didn't stay whole, and the lowest of those became CoH(PF2)(PF3)* + PF3*, so this minimum may be a high and short-lived one, whose energy is no guide to how strongly the face binds it."]}, "run_times": ["a search for a fragment's poses with the learned potential PET-MAD (125 atoms): 1,781 s on 16 vCPUs (Intel Xeon).", "relaxations with a learned potential, and not DFT (125 atoms): 18 s on one shared H100.", "rev-vdW-DF2 relaxation of a slab, 6 runs (112 to 125 atoms): 90 to 936 s each on 16 vCPUs (AMD EPYC, Intel Xeon).", "rev-vdW-DF2 single point on a slab, with a search for lower electronic states, 4 runs (112 to 125 atoms): 39 to 3,697 s each on 16 vCPUs (AMD EPYC, Intel Xeon).", "r²SCAN+rVV10 single point on a slab, with a search for lower electronic states, 2 runs (112 to 125 atoms): 229 to 457 s each on 16 vCPUs (AMD EPYC, Intel Xeon).", "optB88-vdW single point on a slab, with a search for lower electronic states, 2 runs (112 to 125 atoms): 46 to 59 s each on 16 vCPUs (AMD EPYC).", "RPBE single point on a slab, with a search for lower electronic states, 2 runs (112 to 125 atoms): 37 to 56 s each on 16 vCPUs (AMD EPYC, Intel Xeon).", "rev-vdW-DF2 force constants of an adsorbate by finite differences in the DFT code, 3 runs (125 atoms): 738 to 887 s each on 16 vCPUs (AMD EPYC, Intel Xeon)."]}